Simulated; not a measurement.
{"formula": "Y2Pd3AgSn4", "space_group": "P-4m2", "property": "electric field gradients and quadrupole couplings", "method": {"name": "r²SCAN", "program": "our DFT code", "known_error": "In our tests on 74 crystals, 83 quadrupole couplings of various elements lay typically 10% from the measured ones, and within 25% four times in five, though small ones can be far off."}, "notes": ["The gradients are for atoms at rest. Vzz is the tensor's principal value of largest size. A coupling is the size of eQVzz/h, for the isotope's tabulated quadrupole moment Q (Stone, IAEA, INDC(NDS)-0833, 2021). A site's number counts its element's sites in the structure's order.", "Spin–orbit coupling is left out, which can move the gradients at and beside Sn. In our tests it moved some heavy elements' by next to nothing, and Bi's in Bi₂Se₃ by over half."], "caution": "Some of these results are doubtful; see the notes after them.", "structure": {"cell": {"a": 4.388, "c": 11.357}, "sites": [["Y", "2g", 0, 0.5, 0.2435], ["Pd", "1a", 0, 0, 0], ["Pd", "2g", 0, 0.5, 0.6352], ["Ag", "1b", 0.5, 0.5, 0], ["Sn", "1c", 0.5, 0.5, 0.5], ["Sn", "1d", 0, 0, 0.5], ["Sn", "2g", 0, 0.5, 0.8612]], "relaxed_in": "r²SCAN", "starting_structure": "a guess, made by putting other elements into a known structure and scaling its cell"}, "values": {"sites": {"Y": {"Vzz_1e21_V_per_m2": 3.7, "asymmetry": 0.07}, "Pd1": {"Vzz_1e21_V_per_m2": -0.61, "asymmetry": 0.0, "Vzz_axis": "along c", "isotope": "105Pd", "quadrupole_coupling_size_MHz": 9.71, "highest_NQR_line_MHz": 2.91}, "Pd2": {"Vzz_1e21_V_per_m2": -1.61, "asymmetry": 0.03, "Vzz_axis": "along c (towards a neighbouring Sn)", "isotope": "105Pd", "quadrupole_coupling_size_MHz": 25.7, "highest_NQR_line_MHz": 7.71}, "Ag": {"Vzz_1e21_V_per_m2": -0.25, "asymmetry": 0.0}, "Sn1": {"Vzz_1e21_V_per_m2": -9.99, "asymmetry": 0.0}, "Sn2": {"Vzz_1e21_V_per_m2": -9.72, "asymmetry": 0.0}, "Sn3": {"Vzz_1e21_V_per_m2": -1.1, "asymmetry": 0.75}}}, "ground_state": {"method": "r²SCAN", "program": "our DFT code", "energy_above_hull_meV_per_atom": 60, "magnetic_order": "none"}, "notes_on_the_results": {"notes": ["By Löwdin's projections, Pd1's d orbitals hold 9.39 electrons, and dxy + dx²−y² − (dxz + dyz)/2 − dz² is +0.05, with z along the axis of Vzz; Pd2's d orbitals hold 9.35 electrons, and dxy + dx²−y² − (dxz + dyz)/2 − dz² is −0.01, with z along the axis of Vzz. These counts move charge from anions to cations, so they compare only between sites with like neighbours, and to about 0.03 electron. A positive imbalance makes Vzz more positive, but uneven p orbitals, which aren't counted, often outweigh it.", "The gradient at Pd1 and Pd2 is what is left of large parts that cancel. In our repeats of gradients over 0.3 × 10²¹ V/m² that passed our other checks, our DFT code's and VASP's sizes differed by over a quarter at 3 of 36 sites of Pd and 12 of 55 of Pt.", "At Y, Ag, Sn1, Sn2 and Sn3, a coarser mesh of k-points may change the gradient by up to a quarter, or by 0.04 × 10²¹ V/m² where it is small."]}, "run_times": {"this_property": ["Our DFT code, r²SCAN single point with electric field gradients (10 atoms, 1,690 k-points): 25 s on 16 vCPUs (AMD EPYC).", "Our DFT code, r²SCAN single point with electric field gradients (10 atoms, 800 k-points): 56 s on 4 vCPUs (AMD EPYC).", "Our DFT code, r²SCAN single point (10 atoms, 384 k-points): 36 s on 4 vCPUs (AMD EPYC).", "Together these used 13 vCPU-minutes."]}}